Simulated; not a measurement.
{"formula": "Be2SnSiP4", "space_group": "I-4", "property": "lattice thermal conductivity", "of": {"temperature_K": 300}, "method": {"name": "the phonons' Boltzmann equation with three-phonon, four-phonon and isotope scattering, and wave-like tunnelling between branches, on forces from r²SCAN", "program": "The DFT code, phono3py 4.13 and FourPhonon 1.3, with our own scripts for the force constants", "known_error": "In our test of r²SCAN near 300 K on 44 crystals that are bonded in three dimensions, it lay typically 13% above single crystals' measured values and 50% above polycrystals', and one in ten was off by a factor of 2."}, "notes": ["Sn and Si are ordered here on sites with like surroundings, over which a real sample may mix them at random. The conductivity is the ordered model's. Scattering by disorder is left out, so the disordered alloy's may be several times lower, above all where it mixes unlike masses.", "The conductivity is a mean over directions, for the perfect lattice as it is at 0 K, whether or not that survives to this temperature.", "The force constants were fitted to the forces in 178 randomly displaced supercells, with Born charges found by perturbation theory with r²SCAN.", "The strongest bonds set the cubic forces' share, which says little of a loosely held atom.", "The carriers' medians are weighted by the heat that each mode carries, and that of the free path needn't be the product of the other two. These medians follow whichever modes still carry the heat, so more scattering can raise them.", "Branches are counted from the lowest at each wavevector.", "The phonons' mesh has 1,210 wavevectors, and a listed mode's share of the heat is that of all its equivalent wavevectors together. The modes nearest Γ also stand for the longer waves that the mesh misses, so their shares, and those of the lowest frequencies, depend on the mesh.", "The grains' walls are taken to scatter every phonon. The values by axis within one grain have the bulk crystal's tunnelling.", "Wavevectors q are in the reciprocal axes of the conventional cell.", "The values leave out spin–orbit coupling.", "The remaining notes are on the crystal's structure and ground state.", "The gap in r²SCAN is typically 20 to 30% too narrow, by our tests."], "structure": {"cell": {"a": 5.262, "c": 10.539}, "sites": [["Be", "2a", 0, 0, 0], ["Be", "2c", 0, 0.5, 0.25], ["Sn", "2b", 0, 0, 0.5], ["Si", "2d", 0, 0.5, 0.75], ["P", "8g", 0.2187, 0.2283, 0.1327]], "relaxed_in": "r²SCAN", "starting_structure": "a calculated one from the Open Quantum Materials Database"}, "values": {"conductivity_W_per_m_K": 43, "conductivity_by_axis_W_per_m_K": {"a": 46, "b": 46, "c": 37}, "isotopically_pure_conductivity_W_per_m_K": 48, "conductivity_in_100_nm_grains_W_per_m_K": 12, "conductivity_by_axis_within_one_100_nm_grain_W_per_m_K": {"a": 13, "b": 13, "c": 9.4}, "frequency_below_which_heat_is_carried_in_100_nm_grains_cm-1": {"50%": 105, "90%": 250}, "percent_of_heat_by_the_lowest_three_branches_in_100_nm_grains": 52, "lattice_thermal_diffusivity_mm2_per_s": 24, "isochoric_heat_capacity_MJ_per_m3_K": 1.79, "heat_carriers": {"median_free_path_nm": 510, "median_speed_km_per_s": 3.6, "median_lifetime_ps": 120, "percent_of_heat_capacity_that_carries_half_the_heat": 0.55}, "frequency_below_which_heat_is_carried_cm-1": {"50%": 59, "90%": 172}, "percent_of_heat_by_frequency_cm-1": {"0 to 50": 37, "50 to 75": 30, "75 to 100": 14, "100 to 125": 2, "125 to 150": 2, "150 to 175": 5, "175 to 200": 3, "200 to 225": 2, "over 225": 4}, "percent_of_heat_by_branch": {"1": 40, "2": 20, "3": 23, "4": 3, "5": 3, "6": 3, "7 to 24": 7}, "modes_that_carry_the_most_heat": [{"branch": 1, "at": "q = (1/11, 0, 1/5)", "equivalent_wavevectors": 8, "frequency_cm-1": 32, "speed_km_per_s": 3.6, "lifetime_ps": 1000, "percent_of_heat": 9.0}, {"branch": 3, "at": "q = (1/11, 0, 0)", "equivalent_wavevectors": 4, "frequency_cm-1": 39, "speed_km_per_s": 6.5, "lifetime_ps": 470, "percent_of_heat": 7.7}, {"branch": 1, "at": "q = (1/11, 1/11, 0)", "equivalent_wavevectors": 4, "frequency_cm-1": 30, "speed_km_per_s": 3.6, "lifetime_ps": 1600, "percent_of_heat": 6.9}, {"branch": 3, "at": "q = (1/11, 0, 1/5)", "equivalent_wavevectors": 8, "frequency_cm-1": 60, "speed_km_per_s": 6.3, "lifetime_ps": 110, "percent_of_heat": 3.2}, {"branch": 3, "at": "q = (0, 0, 1/5)", "equivalent_wavevectors": 2, "frequency_cm-1": 42, "speed_km_per_s": 6.4, "lifetime_ps": 310, "percent_of_heat": 2.8}, {"branch": 3, "at": "q = (1/11, 1/11, 0)", "equivalent_wavevectors": 4, "frequency_cm-1": 58, "speed_km_per_s": 6.5, "lifetime_ps": 180, "percent_of_heat": 2.5}, {"branch": 1, "at": "q = (1/11, 0, 0)", "equivalent_wavevectors": 4, "frequency_cm-1": 27, "speed_km_per_s": 4.6, "lifetime_ps": 300, "percent_of_heat": 2.4}, {"branch": 3, "at": "q = (1/11, 1/11, 1/5)", "equivalent_wavevectors": 8, "frequency_cm-1": 74, "speed_km_per_s": 6.2, "lifetime_ps": 83, "percent_of_heat": 1.9}], "heat_capacity_weighted_anharmonic_linewidth_percent_of_frequency": 0.31, "cubic_forces_at_classical_thermal_displacements_percent_of_harmonic": 15, "four_phonon_percent_of_heat_carrying_phonons_scattering": 4, "tunnelling_percent_of_conductivity": 0}, "ground_state": {"method": "r²SCAN", "program": "dft", "energy_above_hull_meV_per_atom": 18, "magnetic_order": "none"}, "notes_on_the_results": {"notes": ["The conductivity would be 5% higher without four-phonon scattering, and 1% lower in the relaxation-time approximation.", "Our own correction for the longest sound waves, which phono3py's mesh samples poorly, gives 16% of the conductivity.", "By the fitted force constants, the lowest optical mode at Γ is 139 cm⁻¹, moving the atoms mostly perpendicular to c, with 41% of its kinetic energy on P, 39% on Sn and 16% on Si; and the lowest mode of the waves that double the cell, at q = (1/2, 1/2, 0), is 88 cm⁻¹, moving the atoms mostly perpendicular to c, with 76% of its kinetic energy on Sn and 22% on P.", "A separate calculation of its harmonic spectrum, by frozen waves, found no imaginary mode at its own wavevectors."]}, "run_times": {"this_property": ["Drawing of randomly displaced supercells: 2 s on 4 vCPUs (AMD EPYC).", "r²SCAN single point, 78 runs: from 6 s (32 atoms, 16 k-points) to 14 s (40 atoms, 24 k-points) on 16 vCPUs (AMD EPYC), summing to 11 min.", "r²SCAN single point, 104 runs: from 9 s (24 atoms, 18 k-points) to 23 s (40 atoms, 9 k-points) on 4 vCPUs (AMD EPYC), summing to 25 min.", "r²SCAN DFPT permittivity and Born charges with their ground state (8 atoms, 5×5×5 k-mesh, 7×7×7 k-mesh for the density and further k-points of its own for the field's response): 28 s on 16 vCPUs (AMD EPYC).", "phono3py and FourPhonon, phonon Boltzmann transport with three-phonon scattering and randomly sampled four-phonon processes, after a fit of force constants to given forces (8 atoms, 1,210 three-phonon q-points): 5.2 min on 16 vCPUs (AMD EPYC).", "Together these used 6.1 vCPU-hours."]}}